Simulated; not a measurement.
{"formula": "YbPb", "space_group": "P4/mmm", "property": "surface energy and work function", "of": {"face": "(0 0 1)", "terminations": ["Yb, with Pb at 2.22 Å beneath it as cut", "Pb, with Yb at 2.22 Å beneath it as cut"]}, "method": {"name": "r²SCAN on a slab", "program": "dft", "known_error": "In our r²SCAN tests, work functions were 0.2 eV too low on average and up to 0.7 (37 faces of 16 crystals), and five elements' mean surface energies within 21% of measurement; compounds' are untested."}, "notes": ["The surface stress is rough: in our test on one face of a metal, it went from 0.8 to 1.9 N/m with the mesh and the thickness.", "The cut breaks 31.4 Yb–Pb (3.36 Å) bonds per nm², for the two new faces together.", "The slab's two sides differ, so its energy and stress are their means, and any pair of numbers is in the order of the terminations.", "The slab is bare and stoichiometric. A learned potential (PET-OMat) chose its cut and starting positions, from which r²SCAN relaxed it, with its middle held. A reconstruction may have been missed, and no other thickness was tried.", "The values leave out spin–orbit coupling.", "The remaining notes are on the crystal's structure and ground state.", "r²SCAN binds trivalent Yb too weakly, by about 0.6 eV for each Yb atom beyond its usual error, and divalent YbCl₂ by 0.4, in our tests against measurement. It also puts Yb's filled 4f levels too high, which narrows the gap of a compound of divalent Yb or closes it."], "caution": "The crystal's structure or ground state is in some doubt; see the notes after the results.", "values": {"mean_surface_energy_J_per_m2": 1.22, "work_function_eV": [3.37, 4.6], "mean_tensile_surface_stress_averaged_over_directions_N_per_m": -0.1, "outer_atoms_move_out_from_slab_middle_A": [{"Yb": -0.16}, {"Pb": 0.03}]}, "structure": {"cell": {"a": 3.571, "c": 4.44}, "sites": [["Yb", "1a", 0, 0, 0], ["Pb", "1d", 0.5, 0.5, 0.5]], "relaxed_in": "r²SCAN", "starting_structure": "a measured one from the Crystallography Open Database", "slab": {"atoms": 8, "thickness_A": 17.8, "surface_cell": {"a": 3.57, "b": 3.57, "gamma": 90.0}}}, "ground_state": {"method": "r²SCAN", "program": "dft", "energy_above_hull_meV_per_atom": 0, "magnetic_order": "none"}, "notes_on_the_results": {"notes": ["Another cut of this face gives 1.01 J/m².", "The remaining notes are on the crystal's structure and ground state.", "Learned potentials relaxed some other structures of this formula and put them higher, and DFT didn't calculate them, so one may still be lower.", "Spin–orbit coupling takes the ground state's density of states at the Fermi level from 0.65 to 1.14 per eV per atom. So large a change may come from a sharp peak, and is then unreliable."]}, "run_times": {"this_property": ["The learned potential PET-OMat, first guess at the structure, which DFT may not use (2 atoms): 11 s on 4 vCPUs (AMD EPYC).", "The learned potential PET-OMat, screening and relaxations of candidate slabs, 3 runs (at most 112 atoms): from 22 s (1 face) to 47 s (12 faces) on 16 vCPUs (AMD EPYC), summing to 92 s.", "r²SCAN relaxation in a fixed cell, 5 runs (cell with vacuum): from 12 s (8 atoms, 121 k-points, 4 steps) to 29 s (16 atoms, 66 k-points, 5 steps) on 16 vCPUs (AMD EPYC), summing to 1.9 min.", "r²SCAN single point, 4 runs (cell with vacuum): from 26 s (12 atoms, 160 k-points) to 30 s (16 atoms, 112 k-points) on 16 vCPUs (AMD EPYC), summing to 1.8 min.", "r²SCAN single point, 6 runs: from 12 s (2 atoms, 3,840 k-points) to 43 s (8 atoms, 256 k-points, cell with vacuum) on 4 vCPUs (AMD EPYC), summing to 2.9 min.", "Together these used 96 vCPU-minutes.", "These runs were for 5 cuts of its faces together."]}}